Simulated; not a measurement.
{"formula": "CaRh5As2", "space_group": "Immm", "property": "electric field gradients and quadrupole couplings", "method": {"name": "r²SCAN", "program": "dft", "known_error": "In our tests on 74 crystals, 83 quadrupole couplings of various elements lay typically 10% from the measured ones, and within 25% four times in five, though small ones can be far off."}, "notes": ["The gradients are for atoms at rest. Vzz is the tensor's principal value of largest size. A coupling is the size of eQVzz/h, for the isotope's tabulated quadrupole moment Q (Stone, IAEA, INDC(NDS)-0833, 2021). A site's number counts its element's sites in the structure's order."], "caution": "Some of these results are doubtful; see the notes after them.", "structure": {"cell": {"a": 3.906, "b": 6.986, "c": 9.576}, "sites": [["Ca", "2a", 0, 0, 0], ["Rh", "2d", 0.5, 0, 0.5], ["Rh", "8l", 0, 0.195, 0.3528], ["As", "4j", 0.5, 0, 0.253]], "relaxed_in": "r²SCAN", "starting_structure": "a calculated one from the Alexandria database"}, "values": {"sites": {"Ca": {"Vzz_1e21_V_per_m2": 1.6, "asymmetry": 0.44, "isotope": "43Ca", "quadrupole_coupling_size_MHz": 1.58, "highest_NQR_line_MHz": 0.332}, "Rh1": {"Vzz_1e21_V_per_m2": -6.06, "asymmetry": 0.19}, "Rh2": {"Vzz_1e21_V_per_m2": -2.66, "asymmetry": 0.69}, "As": {"Vzz_1e21_V_per_m2": 10.2, "asymmetry": 0.35, "Vzz_axis": "along a", "isotope": "75As", "quadrupole_coupling_size_MHz": 76.5, "highest_NQR_line_MHz": 39.0}}}, "ground_state": {"method": "r²SCAN", "program": "dft", "energy_above_hull_meV_per_atom": 65, "magnetic_order": "none"}, "notes_on_the_results": {"notes": ["By Löwdin's projections, As's p orbital along the axis of Vzz holds 1.11 electrons, and the two across it 1.18 each on average. These counts move charge from anions to cations, so they compare only between sites with like neighbours, and to about 0.03 electron. In our tests an imbalance of under 0.2 electron followed the gradient poorly.", "At Ca, Rh1 and Rh2, a coarser mesh of k-points may change the gradient by up to a quarter, or by 0.04 × 10²¹ V/m² where it is small."]}, "run_times": {"this_property": ["r²SCAN single point with electric field gradients, 2 runs (8 atoms): 16 s (1,536 k-points) and 19 s (3,600 k-points) on 16 vCPUs (AMD EPYC).", "r²SCAN single point (8 atoms, 720 k-points): 42 s on 4 vCPUs (AMD EPYC).", "Together these used 12 vCPU-minutes."]}}